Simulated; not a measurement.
{"formula": "Al4SbAs3", "space_group": "P-43m", "property": "point defect", "of": {"defect": "As on Al's site"}, "method": {"name": "HSE06 supercell at one k-point, with the atoms held where r²SCAN+rVV10 left them after a search in PBEsol, and corrected for its size", "program": "VASP 6.6.1, with our DFT code for the band gap and the permittivities, and pydefect 0.10.1 for the correction", "known_error": "This sort of defect wasn't checked systematically, but donors' levels deeper than 0.1 eV were 0.3 eV from measured ones on average, and anion vacancies' 0.5 eV."}, "notes": ["Charges from +2 to −2 were calculated, in a supercell of 48 atoms whose images lie 10.0 Å apart. There, at one mean-value k-point, away from Γ, VASP relaxed 17 defect structures with PBEsol, and then, with r²SCAN+rVV10, the best at each charge that the defect held. A relaxation stops, often at its first step in the second functional, once it is predicted to gain under 4 meV more in the first or 8 meV in the second, and that gain is counted. One that runs out of steps may have up to 50 meV left. The size correction (after Kumagai and Oba) uses a static permittivity of 10.7.", "Only the nearest neighbours are listed, so longer bonds may be left out.", "The remaining notes are on the crystal's structure and ground state.", "Without spin–orbit coupling, a narrow gap in r²SCAN+rVV10 of a compound of Sb, Te, Hg or Tl can be too wide as well as too narrow.", "With spin–orbit coupling a gap in r²SCAN+rVV10 is usually too narrow, so it needn't be nearer the real one than the gap without."], "values": {"host_band_gap_eV": 1.36, "stable_charges": [2, 1, 0], "transition_levels": [{"charges": "+2/+1", "above_valence_band_eV": 0.48, "below_conduction_band_eV": 0.87}, {"charges": "+1/0", "above_valence_band_eV": 0.89, "below_conduction_band_eV": 0.47}]}, "structure": {"cell": {"a": 5.79}, "sites": [["Al", "4e", 0.2591, 0.2591, 0.2591], ["Sb", "1a", 0, 0, 0], ["As", "3c", 0, 0.5, 0.5]], "relaxed_in": "r²SCAN+rVV10", "starting_structure": "an ordered model of a disordered alloy, made by putting other elements into a structure from the Materials Project or the Crystallography Open Database and relaxing it with the learned potential PET-OMat"}, "ground_state": {"method": "r²SCAN+rVV10", "program": "our DFT code", "energy_above_hull_meV_per_atom": 30, "magnetic_order": "none"}, "repeats": [{"of": "the study of a defect in HSE06", "report": ["Our DFT code repeated one HSE06 run for each charge that counts, on the structure that was picked from VASP's runs, with its own PAW files. Counting from the valence-band top, it has (+2/+1) at 0.46 eV (0.48 eV); (+1/0) at 0.87 eV (0.89 eV). VASP's values are in brackets. The gap, the step from the supercell's k-point to the true valence-band top and the permittivity weren't repeated. Our DFT code's orbitals weren't examined, so VASP's runs decide which states count.", "VASP finds no acceptor level, and the states that our DFT code repeated give none."], "run_times": {"this_calculation": ["Our DFT code, HSE06 single point, 4 runs (48 atoms, 1 k-point): from 30 s to 90 s (spin-polarised, charged cell) on 16 vCPUs (AMD EPYC), summing to 3.3 min.", "pydefect, finite-size charge corrections, 2 runs: 2 s each on 4 vCPUs (Intel Xeon).", "Our DFT code, r²SCAN+rVV10 single point with band energies (8 atoms, 5×5×5 k-mesh, bands at 26 k-points): 10 s on 4 vCPUs (AMD EPYC).", "Together these used 54 vCPU-minutes."]}}], "notes_on_the_results": {"notes": ["VASP then ran HSE06 on three of the defect's structures and on the perfect cell, with the atoms held. Those are the states that were stable in r²SCAN or might become so, and the hybrid hasn't tested any other charge. The valence-band top is the perfect cell's highest level, moved by r²SCAN's step from its k-point to the true top, and the gap of 1.4 eV is HSE06's by our DFT code. These values leave out spin–orbit coupling, which narrows the ground state's gap by 0.14 eV.", "As the Fermi level rises through the gap, the defect's charge goes from +2 to +1, then 0. (+2/+1) lies 0.48 eV above the valence-band top and 0.87 eV below the conduction-band bottom. (+1/0) lies 0.89 eV above the valence-band top and 0.47 eV below the conduction-band bottom. No negative state was found to be stable in the gap.", "Counting from the valence-band top, the study from r²SCAN+rVV10's energies, in the same gap, has (+2/+1) at 0.37 eV; (+1/0) at 0.81 eV.", "At a charge of +2, it has 3 As at 2.50 Å and 1 Sb at 2.63 Å, where Al had 3 As at 2.48 Å and 1 Sb at 2.60 Å. At a charge of +1, with one unpaired electron and 73% of the atoms' spin on four As, it has 3 As at 2.57 Å and 1 Sb at 2.65 Å, where Al had 3 As at 2.48 Å and 1 Sb at 2.60 Å. At a charge of 0, it has 3 As at 2.61 to 2.64 Å and 1 Sb at 2.66 Å, where Al had 3 As at 2.48 Å and 1 Sb at 2.60 Å."]}, "run_times": {"this_property": ["Our DFT code, r²SCAN single point, 2 runs (8 atoms): 7 s (54 k-points) and 8 s (256 k-points) on 4 vCPUs (AMD EPYC).", "Our DFT code, r²SCAN single point with band energies, 3 runs (8 atoms): from 5 s (54 k-points, bands at 2 k-points) to 8 s (54 k-points, bands at 19 k-points) on 4 vCPUs (AMD EPYC), summing to 19 s.", "Our DFT code, HSE06 single point with band energies (8 atoms, 5×5×5 k-mesh, bands at 1 k-point): 29 s on 16 vCPUs (AMD EPYC).", "Our DFT code, r²SCAN DFPT Γ-point phonons, permittivity and Born charges with their ground state (8 atoms, 108 k-points, 500-point k-mesh for the density and further k-points of its own for the field's response): 20 s on 16 vCPUs (AMD EPYC).", "pydefect, finite-size charge corrections, 18 runs: 2 to 3 s each on 4 vCPUs (Intel Xeon), summing to 37 s.", "Its runs, timed or not, include those on the perfect crystal, and the semilocal search for the defect's structures."]}}